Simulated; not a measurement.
{"material": "amorphous Hf₀.₅Sr₀.₅O₁.₀₉N₀.₂₇ on 4H-SiC", "family": "amorphous insulators on GaN and silicon carbide", "design": {"channel": "4H-SiC", "host": "Sr", "guest": "Hf", "share": 0.5, "nitrogen": 0.2}, "what": "one cell of amorphous Hf₀.₅Sr₀.₅O₁.₀₉N₀.₂₇", "formula": "Hf22Sr22N12O48", "method": "Quenched from the melt with the learned potential PET-MAD, which also gave the vibrations, and relaxed with its cell in r²SCAN (our DFT code). The gap with vibrations is from one snapshot, so its difference from the gap at rest is noisy. A gap is at Γ. It passes over one filled level for every 20 anions, and up to as many empty ones that are spread over fewer than ten atoms. The optical permittivity is from r²SCAN in VASP.", "check_against_measurements": {"summary": "Barriers for holes were compared with 18 photoemission values from three groups, mostly of simple oxides on GaN. A change of insulator within one group's values was 0.63 eV off, against 1.03 eV for predicting no change, but among the metal oxides alone it was hardly better than predicting no change. Barriers for electrons failed the same check (1.6 eV off, no better than no change), and oxynitrides, the interface's own dipole and the other properties are unchecked.", "properties": {"barrier for holes": {"bar": "missed, with an error in a change of 0.63 eV, where 0.5 was allowed and predicting no change gives 1.03", "least_change_taken_as_resolved": "0.65 eV"}}, "failed": {"barrier for electrons": "an error in a change of 1.63 eV, against a bar of 0.50 and 1.60 for predicting no change"}}, "known_limit": "Against 12 measured cases on GaN and SiC, ten of this method's conduction edges were within about 0.8 eV, as often high as low. MgO's was about 3 eV too low, and that of an oxide of Al and Ti 1.5 eV too high. So a change in the barrier for electrons between insulators was no better than predicting none.", "caveats": ["By our own rule, a cell is partly crystallised if its cations' strongest Bragg peak is over half a perfect crystal's. Glassy ones have 0.15 to 0.4 of it, and some lie between.", "The hybrid's gaps of these glasses can miss those of real films by about 2 eV either way. Silica's is 9.9 eV against a measured 8.9 (Afanas'ev and Stesmans, 2000), and MgO's barriers on GaN are 2.3 eV for holes and 0.1 for electrons, against a measured 1.2 and 2.8 (Supardan and colleagues, 2019)."], "quench_ps": 13.8, "partly_crystallised": false, "density_g_cm3": 6.555, "optical_permittivity_zz": 3.887, "gap_ev": {"r2scan": 2.665, "hse06": 3.4, "dielectric_dependent_pbe0": 4.184, "dielectric_dependent_pbe0_with_vibrations": 4.039}, "cations": {"Hf": {"anions_around": 5.455, "median_bond_angstrom": 2.084}, "Sr": {"anions_around": 5.864, "median_bond_angstrom": 2.587}}, "largest_force_left_ev_angstrom": 0.048, "structure_from_learned_potential": {"lattice_angstrom": [[11.985, 0.0, 0.0], [0.0, 11.985, 0.0], [0.0, 0.0, 11.985]], "sites_fractional": [["O", 0.1442, 0.9295, 0.242], ["O", 0.1169, 0.9573, 0.7843], ["Hf", 0.3247, 0.6958, 0.9613], ["O", 0.58, 0.7422, 0.6122], ["Hf", 0.504, 0.6572, 0.7636], ["Sr", 0.0365, 0.6781, 0.8313], ["O", 0.5097, 0.4415, 0.1313], ["O", 0.1973, 0.3952, 0.5714], ["Sr", 0.4652, 0.2026, 0.0618], ["O", 0.2021, 0.1416, 0.5177], ["O", 0.7001, 0.8784, 0.0082], ["Sr", 0.8358, 0.1845, 0.6756], ["Sr", 0.5986, 0.9802, 0.8572], ["Sr", 0.4006, 0.5729, 0.2395], ["O", 0.0485, 0.4245, 0.1697], ["Hf", 0.6505, 0.3373, 0.8104], ["Hf", 0.7547, 0.7403, 0.9316], ["N", 0.6222, 0.6971, 0.3413], ["Sr", 0.9248, 0.9701, 0.8869], ["O", 0.7125, 0.3912, 0.968], ["Hf", 0.57, 0.4845, 0.9879], ["Sr", 0.8373, 0.5969, 0.3931], ["Hf", 0.1124, 0.5268, 0.2842], ["Hf", 0.5493, 0.6326, 0.4752], ["O", 0.6793, 0.54, 0.5466], ["Sr", 0.9207, 0.9949, 0.4395], ["O", 0.166, 0.3396, 0.965], ["O", 0.3072, 0.973, 0.6698], ["Sr", 0.5825, 0.7854, 0.1476], ["O", 0.5608, 0.0368, 0.6429], ["O", 0.3306, 0.9589, 0.3926], ["Sr", 0.2888, 0.4244, 0.7778], ["O", 0.0094, 0.2351, 0.7897], ["Hf", 0.1857, 0.0581, 0.3417], ["O", 0.2124, 0.5808, 0.909], ["O", 0.6243, 0.7791, 0.8207], ["Sr", 0.7195, 0.0186, 0.1699], ["Hf", 0.6199, 0.1074, 0.5013], ["O", 0.0623, 0.4779, 0.7459], ["O", 0.6381, 0.2889, 0.6492], ["O", 0.0129, 0.0998, 0.6163], ["Hf", 0.3109, 0.5507, 0.5147], ["Hf", 0.7013, 0.8415, 0.3921], ["N", 0.6162, 0.5047, 0.7666], ["Hf", 0.1095, 0.2475, 0.6268], ["O", 0.7981, 0.8301, 0.5284], ["N", 0.3847, 0.7751, 0.8193], ["Hf", 0.7752, 0.5398, 0.6881], ["N", 0.4779, 0.4751, 0.4447], ["O", 0.8247, 0.3941, 0.7677], ["N", 0.666, 0.2099, 0.1264], ["N", 0.2996, 0.1375, 0.2476], ["Sr", 0.0419, 0.2213, 0.1398], ["Hf", 0.1496, 0.0034, 0.6171], ["O", 0.7103, 0.1782, 0.8598], ["O", 0.4531, 0.5828, 0.917], ["N", 0.4148, 0.561, 0.6529], ["Sr", 0.9036, 0.2962, 0.3918], ["Sr", 0.8448, 0.4832, 0.1038], ["Sr", 0.1961, 0.781, 0.387], ["O", 0.9029, 0.5698, 0.5814], ["O", 0.8868, 0.093, 0.0458], ["O", 0.9205, 0.318, 0.0041], ["Sr", 0.4419, 0.886, 0.5518], ["Hf", 0.1357, 0.4866, 0.0275], ["N", 0.5128, 0.19, 0.4014], ["O", 0.0142, 0.4682, 0.4044], ["O", 0.5032, 0.9945, 0.1672], ["O", 0.0356, 0.1426, 0.3245], ["O", 0.3803, 0.6913, 0.4473], ["Hf", 0.0489, 0.4933, 0.57], ["O", 0.22, 0.5697, 0.145], ["Hf", 0.7344, 0.8081, 0.6812], ["Hf", 0.4505, 0.0539, 0.3153], ["O", 0.3958, 0.7403, 0.1066], ["Hf", 0.778, 0.2218, 0.0087], ["N", 0.5893, 0.9697, 0.4037], ["Hf", 0.2844, 0.9148, 0.8326], ["O", 0.6831, 0.6205, 0.0261], ["O", 0.9897, 0.5274, 0.9586], ["O", 0.2128, 0.825, 0.9647], ["Sr", 0.4112, 0.1514, 0.7189], ["O", 0.782, 0.1451, 0.4804], ["O", 0.4077, 0.3241, 0.6287], ["Sr", 0.3099, 0.9367, 0.1128], ["O", 0.5058, 0.3367, 0.8994], ["O", 0.2582, 0.4903, 0.3588], ["O", 0.7942, 0.4312, 0.2892], ["N", 0.8174, 0.8781, 0.2827], ["Sr", 0.1631, 0.1519, 0.8979], ["O", 0.227, 0.225, 0.7407], ["N", 0.3562, 0.0421, 0.9138], ["Hf", 0.9697, 0.382, 0.8511], ["O", 0.1597, 0.6223, 0.5384], ["O", 0.1057, 0.9191, 0.488], ["Hf", 0.529, 0.4249, 0.6042], ["O", 0.9147, 0.7815, 0.9686], ["O", 0.0405, 0.6738, 0.2834], ["N", 0.8164, 0.6853, 0.7668], ["Sr", 0.3328, 0.2927, 0.4316], ["O", 0.781, 0.945, 0.757], ["Sr", 0.9821, 0.8272, 0.1663], ["Sr", 0.6155, 0.3465, 0.2855], ["O", 0.9735, 0.3319, 0.5775]]}, "structure_after_r2scan": {"lattice_angstrom": [[11.914, -0.246, 0.126], [-0.246, 11.997, 0.035], [0.126, 0.035, 12.04]], "sites_fractional": [["O", 0.1465, 0.9301, 0.2435], ["O", 0.1125, 0.9504, 0.7862], ["Hf", 0.3243, 0.6938, 0.9625], ["O", 0.5811, 0.746, 0.6101], ["Hf", 0.5016, 0.6594, 0.762], ["Sr", 0.0437, 0.6838, 0.8376], ["O", 0.5037, 0.4361, 0.1264], ["O", 0.2002, 0.3984, 0.5721], ["Sr", 0.4624, 0.2042, 0.0649], ["O", 0.2011, 0.1422, 0.5168], ["O", 0.7034, 0.8798, 0.0014], ["Sr", 0.8324, 0.1792, 0.6787], ["Sr", 0.5915, 0.9761, 0.855], ["Sr", 0.4036, 0.5707, 0.2376], ["O", 0.0441, 0.4222, 0.1733], ["Hf", 0.6469, 0.3381, 0.8096], ["Hf", 0.7534, 0.7399, 0.9287], ["N", 0.6301, 0.6965, 0.3379], ["Sr", 0.9183, 0.9689, 0.8859], ["O", 0.7059, 0.3914, 0.9675], ["Hf", 0.5644, 0.4841, 0.9824], ["Sr", 0.8425, 0.597, 0.3961], ["Hf", 0.1128, 0.5264, 0.2832], ["Hf", 0.5513, 0.6347, 0.4727], ["O", 0.68, 0.5468, 0.5488], ["Sr", 0.9252, 0.9986, 0.44], ["O", 0.1659, 0.3343, 0.9737], ["O", 0.3055, 0.9724, 0.6705], ["Sr", 0.5832, 0.7873, 0.1481], ["O", 0.5606, 0.0354, 0.6442], ["O", 0.3304, 0.9587, 0.3965], ["Sr", 0.2926, 0.4217, 0.7817], ["O", 0.0063, 0.2398, 0.792], ["Hf", 0.1898, 0.0594, 0.3413], ["O", 0.2143, 0.5752, 0.908], ["O", 0.6262, 0.7793, 0.8182], ["Sr", 0.7226, 0.0179, 0.1652], ["Hf", 0.6228, 0.1044, 0.5013], ["O", 0.0638, 0.4807, 0.7464], ["O", 0.6344, 0.292, 0.6501], ["O", 0.0125, 0.096, 0.6239], ["Hf", 0.31, 0.5477, 0.5149], ["Hf", 0.7063, 0.8434, 0.3902], ["N", 0.6143, 0.5066, 0.7693], ["Hf", 0.1094, 0.246, 0.6277], ["O", 0.8025, 0.8309, 0.5242], ["N", 0.3855, 0.7768, 0.819], ["Hf", 0.7749, 0.5466, 0.6893], ["N", 0.4787, 0.475, 0.443], ["O", 0.822, 0.3997, 0.7674], ["N", 0.666, 0.2097, 0.1299], ["N", 0.3127, 0.1354, 0.2493], ["Sr", 0.0331, 0.2219, 0.1354], ["Hf", 0.1485, 0.0023, 0.6195], ["O", 0.699, 0.1792, 0.8602], ["O", 0.4491, 0.5827, 0.9149], ["N", 0.4164, 0.5602, 0.6502], ["Sr", 0.9059, 0.2975, 0.3908], ["Sr", 0.8399, 0.4857, 0.1039], ["Sr", 0.1961, 0.7812, 0.3915], ["O", 0.9062, 0.5689, 0.5828], ["O", 0.8832, 0.0984, 0.0377], ["O", 0.9142, 0.3241, 0.0054], ["Sr", 0.4397, 0.8828, 0.5551], ["Hf", 0.1345, 0.4825, 0.0288], ["N", 0.5175, 0.1865, 0.4053], ["O", 0.0154, 0.4697, 0.408], ["O", 0.5062, 0.9854, 0.1697], ["O", 0.0429, 0.1442, 0.3221], ["O", 0.3855, 0.6911, 0.4459], ["Hf", 0.0492, 0.4922, 0.5729], ["O", 0.222, 0.5683, 0.1419], ["Hf", 0.7363, 0.8137, 0.678], ["Hf", 0.4551, 0.0501, 0.3165], ["O", 0.3971, 0.7403, 0.1049], ["Hf", 0.7719, 0.2243, 0.0054], ["N", 0.5916, 0.9666, 0.4054], ["Hf", 0.2806, 0.9117, 0.833], ["O", 0.6781, 0.6199, 0.0243], ["O", 0.9914, 0.5275, 0.9601], ["O", 0.2083, 0.8161, 0.9647], ["Sr", 0.4145, 0.1527, 0.7186], ["O", 0.787, 0.1441, 0.4834], ["O", 0.406, 0.323, 0.6269], ["Sr", 0.3121, 0.9335, 0.1118], ["O", 0.4972, 0.3351, 0.8961], ["O", 0.2571, 0.4916, 0.3572], ["O", 0.7955, 0.4327, 0.2922], ["N", 0.823, 0.8865, 0.2804], ["Sr", 0.1583, 0.1502, 0.8979], ["O", 0.2258, 0.2215, 0.7398], ["N", 0.351, 0.04, 0.915], ["Hf", 0.9649, 0.3859, 0.85], ["O", 0.1634, 0.6236, 0.5397], ["O", 0.1039, 0.9175, 0.4923], ["Hf", 0.5292, 0.4276, 0.6036], ["O", 0.9129, 0.7794, 0.9707], ["O", 0.0419, 0.6716, 0.2838], ["N", 0.8202, 0.6946, 0.7637], ["Sr", 0.3397, 0.2918, 0.431], ["O", 0.7811, 0.9545, 0.7479], ["Sr", 0.9854, 0.8245, 0.1666], ["Sr", 0.614, 0.3479, 0.285], ["O", 0.9754, 0.3279, 0.5784]]}, "run_times": ["r²SCAN and HSE06 on the channel's crystal in our DFT code (8 atoms): 8 s on 16 vCPUs (Intel Xeon).", "melt, quench and vibrations of the glass with PET-MAD, 6 runs (104 atoms): 900 to 2,982 s each on 4 vCPUs (AMD EPYC, Intel Xeon).", "r²SCAN relaxation of the glass in our DFT code, 6 runs (104 atoms): 321 to 3,082 s each on 16 vCPUs (AMD EPYC, Intel Xeon).", "levels of the glass in our DFT code, once with HSE06 and twice with dielectric-dependent PBE0, 6 runs (104 atoms): 497 to 1,099 s each on 16 vCPUs (AMD EPYC, Intel Xeon).", "melt and quench of the insulator on the channel with PET-MAD, 10 runs (278 atoms): 1,179 to 1,968 s each on 16 vCPUs (AMD EPYC).", "r²SCAN relaxation of the stack in our DFT code, 10 runs (374 atoms): 199 to 702 s each on 16 vCPUs (AMD EPYC, Intel Xeon)."]}